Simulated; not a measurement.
{"formula": "Sr2NiRhO6", "space_group": "Fm-3m", "property": "Bader charges", "method": {"name": "r²SCAN+U (U = 2.4 eV on Ni), with Bader's analysis of the density", "program": "our DFT code", "known_error": "In our tests on over 100 crystals, our DFT code's and VASP's mean charges of an element differed by 0.01 e in the median, and by about 0.3 e at most, in perchlorates, where our DFT code's match a calculation with all the electrons."}, "notes": ["A Bader charge is not an oxidation state: in a salt it's usually smaller, and in an alloy it also counts how the atoms share the space.", "Our own script averages the atoms' charges, and gives any maximum of the density on a bond between two like atoms of a non-metal or metalloid to those atoms.", "The remaining notes are on the crystal's structure and ground state.", "r²SCAN+U can choose the wrong magnetic order, or give one to a crystal that really has none."], "caution": "The crystal's structure or ground state is in some doubt; see the notes after the results.", "values": {"mean_charges_e": {"Sr": 1.65, "Ni": 1.44, "Rh": 1.98, "O": -1.12}, "mean_basin_volumes_Å3": {"Sr": 15.7, "Ni": 7.8, "Rh": 9.2, "O": 11.9}}, "structure": {"cell": {"a": 7.834}, "sites": [["Sr", "8c", 0.25, 0.25, 0.25], ["Ni", "4a", 0, 0, 0], ["Rh", "4b", 0.5, 0.5, 0.5], ["O", "24e", 0.2555, 0, 0]], "relaxed_in": "r²SCAN+U (U = 2.4 eV on Ni)", "starting_structure": "a calculated one from the Open Quantum Materials Database"}, "ground_state": {"method": "r²SCAN+U", "program": "our DFT code", "energy_above_hull_meV_per_atom": 6, "magnetic_order": "antiferromagnetic"}, "notes_on_the_results": {"notes": ["The remaining notes are on the crystal's structure and ground state.", "In its magnetic order, a distortion strains the crystal by up to 0.3% and shifts atoms by up to 0.01 Å, which is averaged out in the structure that is given.", "The crystal has moments on Rh, which has no U, and in our tests on such compounds the gap in r²SCAN+U was typically a third of HSE06's.", "The ground state leaves out spin–orbit coupling, which is strong on Rh, and can change or remove the moments, and with them the order and any gap."]}, "run_times": {"this_property": ["Our DFT code, r²SCAN+U single point with Bader charges (40 atoms, 128 k-points, spin-polarised): 87 s on 16 vCPUs (AMD EPYC)."]}}